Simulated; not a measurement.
{"formula": "Sm2(SeO3)3", "space_group": "P-1", "property": "electric field gradients and quadrupole couplings", "method": {"name": "r²SCAN", "program": "our DFT code", "known_error": "In our tests on 74 crystals, 83 quadrupole couplings of various elements lay typically 10% from the measured ones, and within 25% four times in five, though small ones can be far off."}, "notes": ["The gradients are for atoms at rest. Vzz is the tensor's principal value of largest size. A coupling is the size of eQVzz/h, for the isotope's tabulated quadrupole moment Q (Stone, IAEA, INDC(NDS)-0833, 2021). A site's number counts its element's sites in the structure's order.", "Any hyperfine field from the 4f moments of Sm is left out.", "The remaining notes are on the crystal's structure and ground state.", "Sm is calculated as trivalent, with its 4f electrons held in the core, so their moment and levels are left out. Its PAW file is pslibrary's, regenerated with an added f projector that was set by agreement with VASP.", "Sm's empty 4f level may really lie below the conduction band, and narrow the gap.", "The gap in r²SCAN is usually too narrow, unless a real 4f level lies inside it."], "caution": "Some of these results are doubtful; see the notes after them.", "values": {"sites": {"Sm1": {"Vzz_1e21_V_per_m2": null}, "Sm2": {"Vzz_1e21_V_per_m2": null}, "Se1": {"Vzz_1e21_V_per_m2": -35.5, "asymmetry": 0.1}, "Se2": {"Vzz_1e21_V_per_m2": -37.0, "asymmetry": 0.17}, "Se3": {"Vzz_1e21_V_per_m2": -35.0, "asymmetry": 0.19}, "O1": {"Vzz_1e21_V_per_m2": 13.2, "asymmetry": 0.14, "Vzz_axis": "towards a neighbouring Se", "isotope": "17O", "quadrupole_coupling_size_MHz": 8.15, "highest_NQR_line_MHz": 2.44}, "O2": {"Vzz_1e21_V_per_m2": 14.0, "asymmetry": 0.17, "Vzz_axis": "towards a neighbouring Se", "isotope": "17O", "quadrupole_coupling_size_MHz": 8.64, "highest_NQR_line_MHz": 2.58}, "O3": {"Vzz_1e21_V_per_m2": 13.6, "asymmetry": 0.21, "Vzz_axis": "towards a neighbouring Se", "isotope": "17O", "quadrupole_coupling_size_MHz": 8.39, "highest_NQR_line_MHz": 2.5}, "O4": {"Vzz_1e21_V_per_m2": 13.3, "asymmetry": 0.06, "Vzz_axis": "towards a neighbouring Se", "isotope": "17O", "quadrupole_coupling_size_MHz": 8.24, "highest_NQR_line_MHz": 2.47}, "O5": {"Vzz_1e21_V_per_m2": 13.4, "asymmetry": 0.19, "Vzz_axis": "towards a neighbouring Se", "isotope": "17O", "quadrupole_coupling_size_MHz": 8.3, "highest_NQR_line_MHz": 2.47}, "O6": {"Vzz_1e21_V_per_m2": 13.7, "asymmetry": 0.2, "Vzz_axis": "towards a neighbouring Se", "isotope": "17O", "quadrupole_coupling_size_MHz": 8.5, "highest_NQR_line_MHz": 2.53}, "O7": {"Vzz_1e21_V_per_m2": 14.2, "asymmetry": 0.13, "Vzz_axis": "towards a neighbouring Se", "isotope": "17O", "quadrupole_coupling_size_MHz": 8.76, "highest_NQR_line_MHz": 2.62}, "O8": {"Vzz_1e21_V_per_m2": 12.8, "asymmetry": 0.12, "Vzz_axis": "towards a neighbouring Se", "isotope": "17O", "quadrupole_coupling_size_MHz": 7.93, "highest_NQR_line_MHz": 2.37}, "O9": {"Vzz_1e21_V_per_m2": 13.3, "asymmetry": 0.15, "Vzz_axis": "towards a neighbouring Se", "isotope": "17O", "quadrupole_coupling_size_MHz": 8.22, "highest_NQR_line_MHz": 2.45}}}, "structure": {"cell": {"a": 6.991, "b": 7.946, "c": 9.102, "alpha": 69.93, "beta": 75.75, "gamma": 63.93}, "sites": [["Sm", "2i", 0.127, 0.3507, 0.3228], ["Sm", "2i", 0.2726, 0.6883, 0.8704], ["Se", "2i", 0.0475, 0.8243, 0.2543], ["Se", "2i", 0.3111, 0.2345, 0.9641], ["Se", "2i", 0.3705, 0.7812, 0.4879], ["O", "2i", 0.0388, 0.3333, 0.5935], ["O", "2i", 0.1087, 0.2182, 0.1074], ["O", "2i", 0.1399, 0.7895, 0.6146], ["O", "2i", 0.1736, 0.0196, 0.8364], ["O", "2i", 0.178, 0.6629, 0.1427], ["O", "2i", 0.1999, 0.4376, 0.8209], ["O", "2i", 0.3322, 0.0135, 0.4145], ["O", "2i", 0.4023, 0.3439, 0.0529], ["O", "2i", 0.469, 0.3148, 0.3609]], "relaxed_in": "r²SCAN", "starting_structure": "a calculated one from the Materials Project"}, "ground_state": {"method": "r²SCAN", "program": "our DFT code", "energy_above_hull_meV_per_atom": 0, "magnetic_order_without_4f_moments": "none"}, "notes_on_the_results": {"notes": ["In 10²¹ V/m², Vzz comes out as +6.41 (asymmetry 0.25) at Sm1 and +8.7 (asymmetry 0.79) at Sm2. That isn't given as a value, since the 4f electrons are frozen as a round shell, which leaves out their own gradient.", "By Löwdin's projections, O2's p orbital along the axis of Vzz holds 1.39 electrons, and the two across it 1.79 each on average; O6's p orbital along the axis of Vzz holds 1.40 electrons, and the two across it 1.78 each on average; O7's p orbital along the axis of Vzz holds 1.39 electrons, and the two across it 1.78 each on average. These counts move charge from anions to cations, so they compare only between sites with like neighbours, and to about 0.03 electron. In our tests such counts followed large changes of a gradient, but not always those of about 10%."]}, "run_times": {"this_property": ["Our DFT code, r²SCAN single point with electric field gradients (28 atoms, 100 k-points): 20 s on 16 vCPUs (AMD EPYC).", "Our DFT code, r²SCAN single point (28 atoms, 100 k-points): 33 s on 16 vCPUs (AMD EPYC).", "Together these used 14 vCPU-minutes."]}}